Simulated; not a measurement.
{"material": "HfO2 with Al on 6.25% of the cation sites, Ce on 3.12% of the cation sites and compensating vacancies on 1.56% of the O sites, stress-free", "series": ["Fluorite oxides with 2 Al on cation sites, 1 Ce on cation sites and 1 anion vacancy, in a cell of 32 formula units, stress-free: the host changes", "HfO2 with 2 Al on cation sites, 1 X on cation sites and 1 anion vacancy, in a cell of 32 formula units, stress-free: the element X changes", "HfO2 with 2 X on cation sites, 1 Ce on cation sites and 1 anion vacancy, in a cell of 32 formula units, stress-free: the element X changes", "HfO2 with 2n Al on cation sites, n Ce on cation sites and n anion vacancies, in a cell of 32 formula units, stress-free: the number n changes"], "method": "Plane-wave PAW DFT in our DFT code, with static nuclei, in a neutral periodic cell of 32 formula units, Hf29Al2CeO63. Structures were searched with the learned potential PET-MAD, which also proposed the steps, and relaxed on r²SCAN+rVV10's forces at the k-point (¼, ¼, ¼). Values in r²SCAN, PBEsol and LDA are each relaxed again in that functional, on its own lattice, and HSE06's are single points on the r²SCAN+rVV10 structures. Energies, gaps and charges are taken on four k-points that include Γ, after a search for lower electronic states, which also tries spin in the main method, and in the others if the gap is narrow. A gap is between the last filled and the first empty level there, a defect's included. The smooth cutoff is centred at 570 eV, or 510 eV in HSE06. The cell's edges are free and its angles held, but for the monoclinic phase's own. The polar phase's long axis is a, its polar and spacer layers alternate along b, and its polar axis is c. Space groups are those of the pure oxides. Each phase was tested for a plateau by relaxing its atoms further, towards 0.001 eV/Å, and then its cell if they moved, and any fall of over 0.5 meV per formula unit was kept. The cations are in one fixed quasi-random arrangement. Coordinations are Hoppe's effective ones, with their weighted bond lengths. PET-MAD tried each compensating vacancy or guest anion on each site in turn, separately in each stress-free phase. The search for the tetragonal phase leans against forms in which Hf and Zr lose their eighth bond, and of two searches for a sevenfold phase, one that keeps it whole is preferred to one that half collapses. Two cells' levels are lined up by the mean electrostatic potential at their O atoms. There is no vibrational, surface or interface energy.", "known_errors": ["The checks against measurements give mean differences, for r²SCAN+rVV10 unless another method is named. Our marks were set beforehand. A value's is in brackets, and changes between compositions or stresses have to be within 50% of their size, with 80% going the right way.", "The polar phase's lattice constants, against measured ones of HfO2 with Ce, Y or Zr and of ZrO2: 0.6% off on 16 values (mark 1%). This met our marks.", "The HSE06 gap, against a film of Hf0.5Zr0.5O2: 6% too high on 1 value (mark 10%). This met our marks.", "The tetragonal phase's energy over the monoclinic's at 0 K, against the heats of that change in hot HfO2 and ZrO2: 28% too high on 2 values (mark 30%); the change is 98% off. This missed our marks.", "Whether the dopants with which one lab found a high remanent polarisation (Y, La, Sr, Ba, Nd, Sm and Er) favour polar over monoclinic HfO2, at 6.25%, more than those with a low one (Al, Ga, In, Mg, Co and Ni): 42 of 42 pairs go the right way. This met our marks. The order within either group wasn't tested.", "Which way HfO2's phases move with more Y, Sr, Ba, Mg or Ce, against experiment: 5 of 6 go the right way. This met our marks. The wrong one is Mg's.", "Other dopants weren't checked, nor the effects of vacancies or strain.", "VASP's r²SCAN+rVV10 differs by 6% on 23 energies (of 36 meV per formula unit on average).", "In undoped crystals, on 33 energies (of 47 meV per formula unit on average), the differences from the RPA are 6% for r²SCAN+rVV10, 33% for r²SCAN, 13% for PBEsol, 35% for LDA and 50% for HSE06.", "A doped cell's stress-free phases are searched twice, the second time harder. So a lower form may remain.", "Another quasi-random arrangement of the dopants changed 84 energies between phases by 24% on average, and 28 meV per formula unit at most."], "doubts": ["Some of these results are doubtful; see the notes after them."], "energy_over_the_polar_phase_meV_per_formula_unit": {"monoclinic (P2₁/c)": {"r²SCAN+rVV10": -31.5, "r²SCAN": -47.4, "PBEsol": -48.4, "LDA": -37.9, "HSE06": -59.3, "methods_agree_on_the_sign": "yes"}, "antipolar orthorhombic (Pbca)": {"r²SCAN+rVV10": -10.4, "r²SCAN": -5.4, "PBEsol": -9.0, "LDA": -11.7, "HSE06": -2.9, "methods_agree_on_the_sign": "yes"}, "tetragonal (P4₂/nmc)": {"r²SCAN+rVV10": -0.6, "r²SCAN": -4.2, "PBEsol": -0.6, "LDA": -2.9, "HSE06": -11.7, "methods_agree_on_the_sign": "too close to tell"}, "non-polar orthorhombic (Pbcn)": {"r²SCAN+rVV10": 55.7, "r²SCAN": 17.2, "PBEsol": 51.3, "HSE06": -3.0, "methods_agree_on_the_sign": "no among these, but there is no value in LDA"}}, "lowest_of_these": {"r²SCAN+rVV10": "monoclinic", "r²SCAN": "monoclinic", "PBEsol": "monoclinic", "LDA": "monoclinic", "HSE06": "monoclinic"}, "r²SCAN+rVV10_over_the_polar_phase_in_two_other_quasi_random_arrangements_searched_once_meV_per_formula_unit": [{"monoclinic": -32.3, "antipolar": -11.4, "tetragonal": 5.0, "Pbcn": 47.3}, {"monoclinic": -25.3, "antipolar": -6.5, "tetragonal": 1.4, "Pbcn": 55.2}], "changes": {"from": "HfO2, stress-free", "the monoclinic (P2₁/c) phase's energy over the polar phase's, in meV per formula unit": {"r²SCAN+rVV10": 12.7, "r²SCAN": 14.3, "PBEsol": 12.4, "LDA": 11.7, "HSE06": 10.0, "methods_agree_on_the_sign": "yes"}, "the antipolar orthorhombic (Pbca) phase's energy over the polar phase's, in meV per formula unit": {"r²SCAN+rVV10": 9.4, "r²SCAN": 10.6, "PBEsol": 7.7, "LDA": 6.9, "HSE06": 10.5, "methods_agree_on_the_sign": "yes"}, "the tetragonal (P4₂/nmc) phase's energy over the polar phase's, in meV per formula unit": {"r²SCAN+rVV10": -81.9, "r²SCAN": -86.9, "PBEsol": -75.9, "LDA": -71.2, "HSE06": -88.9, "methods_agree_on_the_sign": "yes"}, "the non-polar orthorhombic (Pbcn) phase's energy over the polar phase's, in meV per formula unit": {"r²SCAN+rVV10": -10.2, "r²SCAN": -3.2, "PBEsol": -11.3, "HSE06": 1.1, "methods_agree_on_the_sign": "too close to tell among these, but there is no value in LDA"}, "the polar phase's gap, in eV": {"r²SCAN+rVV10": -3.02, "r²SCAN": -3.04, "PBEsol": -2.65, "LDA": -2.62, "HSE06": -2.67, "methods_agree_on_the_sign": "yes"}, "the polar phase's last filled and first empty levels, in eV": {"HSE06": [0.1, -2.58]}}, "phases": {"polar orthorhombic (Pca2₁)": {"search": "PET-MAD relaxed 91 starts, of which 91 kept this phase, and r²SCAN+rVV10 refined 18.", "r²SCAN+rVV10": {"a_b_c_A": [5.229, 5.013, 5.032], "volume_per_cation_site_A3": 32.98, "by_element": {"Al": {"coordination": 5.7, "bond_A": 1.955, "bader_charge_e": 2.6}, "Hf": {"coordination": 6.6, "bond_A": 2.123, "bader_charge_e": 2.73}, "Ce": {"coordination": 5.8, "bond_A": 2.239, "bader_charge_e": 2.37}, "O": {"coordination": 3.3, "bond_A": 2.113, "bader_charge_e": -1.38}}, "mean_anion_shifts_from_fluorite_A": {"tetragonal_along_a": 0.363, "polar_along_c": 0.249, "antipolar_along_c": 0.288}, "rms_shift_from_the_pure_phase_A": 0.14}, "r²SCAN": {"a_b_c_A": [5.248, 5.025, 5.048]}, "PBEsol": {"a_b_c_A": [5.226, 5.014, 5.032]}, "LDA": {"a_b_c_A": [5.175, 4.974, 4.988]}, "gap_eV": {"r²SCAN+rVV10": 1.96, "r²SCAN": 1.94, "PBEsol": 1.73, "LDA": 1.75, "HSE06": 3.47}, "lowest_sites_found": [{"what": "anion vacancy", "bonded_sites": ["Al", "Ce", "Hf", "Hf"], "nearest_dopant_A": 2.1}]}, "monoclinic (P2₁/c)": {"search": "PET-MAD relaxed 91 starts, of which 91 kept this phase, and r²SCAN+rVV10 refined 17.", "r²SCAN+rVV10": {"a_b_c_A": [5.253, 5.094, 5.158], "angles_deg": [90.0, 90.0, 99.1], "volume_per_cation_site_A3": 34.08, "by_element": {"Al": {"coordination": 5.2, "bond_A": 1.931, "bader_charge_e": 2.6}, "Hf": {"coordination": 6.6, "bond_A": 2.121, "bader_charge_e": 2.72}, "Ce": {"coordination": 6.5, "bond_A": 2.248, "bader_charge_e": 2.4}, "O": {"coordination": 3.3, "bond_A": 2.111, "bader_charge_e": -1.37}}}, "r²SCAN": {"a_b_c_A": [5.282, 5.115, 5.161], "angles_deg": [90.0, 90.0, 99.2]}, "PBEsol": {"a_b_c_A": [5.261, 5.099, 5.155], "angles_deg": [90.0, 90.0, 99.4]}, "LDA": {"a_b_c_A": [5.206, 5.052, 5.117], "angles_deg": [90.0, 90.0, 99.3]}, "gap_eV": {"r²SCAN+rVV10": 2.32, "r²SCAN": 2.3, "PBEsol": 2.06, "LDA": 2.1, "HSE06": 3.93}, "last_filled_and_first_empty_levels'_shifts_from_the_polar_phase_eV": {"HSE06": [-0.05, 0.42]}, "lowest_sites_found": [{"what": "anion vacancy", "bonded_sites": ["Al", "Hf", "Hf"], "nearest_dopant_A": 2.0}]}, "antipolar orthorhombic (Pbca)": {"search": "PET-MAD relaxed 91 starts, of which 91 kept this phase, and r²SCAN+rVV10 refined 18.", "r²SCAN+rVV10": {"a_b_c_A": [5.199, 4.995, 5.033], "volume_per_cation_site_A3": 32.67, "by_element": {"Al": {"coordination": 5.7, "bond_A": 1.976, "bader_charge_e": 2.6}, "Hf": {"coordination": 6.7, "bond_A": 2.126, "bader_charge_e": 2.72}, "Ce": {"coordination": 6.2, "bond_A": 2.263, "bader_charge_e": 2.39}, "O": {"coordination": 3.4, "bond_A": 2.116, "bader_charge_e": -1.37}}}, "r²SCAN": {"a_b_c_A": [5.209, 5.01, 5.049]}, "PBEsol": {"a_b_c_A": [5.198, 4.995, 5.032]}, "LDA": {"a_b_c_A": [5.155, 4.953, 4.988]}, "gap_eV": {"r²SCAN+rVV10": 2.26, "r²SCAN": 2.23, "PBEsol": 2.03, "LDA": 2.08, "HSE06": 3.84}, "last_filled_and_first_empty_levels'_shifts_from_the_polar_phase_eV": {"HSE06": [-0.08, 0.3]}, "lowest_sites_found": [{"what": "anion vacancy", "bonded_sites": ["Al", "Hf", "Hf", "Hf"], "nearest_dopant_A": 2.2}]}, "tetragonal (P4₂/nmc)": {"search": "PET-MAD relaxed 115 starts, of which 115 kept this phase, and r²SCAN+rVV10 refined 18.", "r²SCAN+rVV10": {"a_b_c_A": [5.186, 5.073, 5.052], "volume_per_cation_site_A3": 33.23, "by_element": {"Al": {"coordination": 4.0, "bond_A": 1.79, "bader_charge_e": 2.58}, "Hf": {"coordination": 6.5, "bond_A": 2.126, "bader_charge_e": 2.73}, "Ce": {"coordination": 7.1, "bond_A": 2.286, "bader_charge_e": 2.42}, "O": {"coordination": 3.2, "bond_A": 2.102, "bader_charge_e": -1.38}}, "rms_shift_from_the_pure_phase_A": 0.32, "share_of_Hf_and_Zr_with_eight_bonds_of_those_that_vacancies_allow": 0.39}, "r²SCAN": {"a_b_c_A": [5.21, 5.085, 5.063]}, "PBEsol": {"a_b_c_A": [5.178, 5.072, 5.052]}, "LDA": {"a_b_c_A": [5.117, 5.028, 5.009]}, "gap_eV": {"r²SCAN+rVV10": 2.42, "r²SCAN": 2.4, "PBEsol": 2.15, "LDA": 2.17, "HSE06": 4.0}, "last_filled_and_first_empty_levels'_shifts_from_the_polar_phase_eV": {"HSE06": [-0.14, 0.4]}, "lowest_sites_found": [{"what": "anion vacancy", "bonded_sites": ["Al", "Hf", "Hf", "Hf"], "nearest_dopant_A": 2.1}]}, "non-polar orthorhombic (Pbcn)": {"search": "PET-MAD relaxed 91 starts, of which 91 kept this phase, and r²SCAN+rVV10 refined 13.", "r²SCAN+rVV10": {"a_b_c_A": [5.592, 4.951, 5.152], "volume_per_cation_site_A3": 35.65, "by_element": {"Al": {"coordination": 5.3, "bond_A": 1.915, "bader_charge_e": 2.59}, "Hf": {"coordination": 5.8, "bond_A": 2.079, "bader_charge_e": 2.73}, "Ce": {"coordination": 5.8, "bond_A": 2.229, "bader_charge_e": 2.41}, "O": {"coordination": 2.9, "bond_A": 2.07, "bader_charge_e": -1.38}}}, "r²SCAN": {"a_b_c_A": [5.685, 4.922, 5.195]}, "PBEsol": {"a_b_c_A": [5.603, 4.948, 5.154]}, "gap_eV": {"r²SCAN+rVV10": 2.45, "r²SCAN": 2.46, "PBEsol": 2.19, "HSE06": 4.13}, "last_filled_and_first_empty_levels'_shifts_from_the_polar_phase_eV": {"HSE06": [-0.32, 0.34]}, "lowest_sites_found": [{"what": "anion vacancy", "bonded_sites": ["Al", "Hf", "Hf"], "nearest_dopant_A": 2.0}]}}, "r²SCAN+rVV10_structure_of_the_polar_phase": {"cell_A": [[10.458, 0.0, 0.0], [0.0, 10.026, 0.0], [0.0, 0.0, 10.065]], "fractional_positions": {"Al": "0.0309 0.9952 0.0188; 0.5275 0.4954 0.5071", "Hf": "0.0165 0.0159 0.4936; 0.9820 0.2357 0.2391; 0.9791 0.2380 0.7537; 0.0158 0.5113 0.0016; 0.0075 0.5060 0.5073; 0.9842 0.7410 0.2511; 0.9856 0.7481 0.7597; 0.2356 0.0095 0.2451; 0.2251 0.0125 0.7561; 0.2616 0.2375 0.9948; 0.2691 0.2398 0.5002; 0.2307 0.5033 0.7468; 0.2676 0.7419 0.9970; 0.2496 0.7609 0.5233; 0.5128 0.0066 0.9931; 0.5141 0.0033 0.4950; 0.4879 0.2407 0.2479; 0.4827 0.2439 0.7463; 0.5180 0.5094 0.9929; 0.4912 0.7514 0.2444; 0.4856 0.7311 0.7365; 0.7385 0.0100 0.2393; 0.7306 0.0129 0.7486; 0.7636 0.2436 0.9969; 0.7659 0.2418 0.4950; 0.7238 0.5057 0.2538; 0.7339 0.5101 0.7446; 0.7708 0.7481 0.9999; 0.7694 0.7495 0.5082", "Ce": "0.2428 0.5000 0.2620", "O": "0.1330 0.1371 0.1193; 0.1192 0.1528 0.3704; 0.1304 0.1468 0.6249; 0.1037 0.1336 0.8775; 0.0688 0.4050 0.1774; 0.1763 0.4109 0.4507; 0.0590 0.4116 0.6871; 0.1824 0.4082 0.9279; 0.1324 0.6487 0.1267; 0.1159 0.6484 0.3853; 0.1296 0.6425 0.6335; 0.1186 0.6452 0.8783; 0.0667 0.9100 0.1824; 0.1844 0.9205 0.4265; 0.0752 0.9017 0.6648; 0.1806 0.9110 0.9370; 0.3859 0.1025 0.1224; 0.3705 0.1078 0.3729; 0.3816 0.1017 0.6222; 0.3612 0.1059 0.8721; 0.3161 0.3274 0.1742; 0.4239 0.3628 0.4186; 0.3128 0.3349 0.6805; 0.4309 0.3410 0.9264; 0.3918 0.6102 0.1253; 0.3823 0.6039 0.5889; 0.3678 0.6025 0.8638; 0.3188 0.8391 0.1786; 0.4205 0.8298 0.4260; 0.3159 0.8390 0.6925; 0.4349 0.8362 0.9253; 0.6347 0.1440 0.1208; 0.6176 0.1392 0.3715; 0.6300 0.1425 0.6191; 0.6066 0.1431 0.8710; 0.5673 0.4042 0.1657; 0.6750 0.4054 0.4309; 0.5611 0.4124 0.6726; 0.6814 0.4102 0.9198; 0.6384 0.6470 0.1231; 0.5657 0.6093 0.3648; 0.6332 0.6378 0.6117; 0.6174 0.6470 0.8673; 0.5715 0.9125 0.1709; 0.6729 0.8957 0.4136; 0.5667 0.9022 0.6696; 0.6831 0.9119 0.9264; 0.8907 0.0973 0.1084; 0.8675 0.1041 0.3670; 0.8824 0.1035 0.6190; 0.8473 0.1244 0.8607; 0.8137 0.3365 0.1818; 0.9308 0.3413 0.4237; 0.8152 0.3435 0.6707; 0.9313 0.3448 0.9315; 0.8848 0.6024 0.1293; 0.8526 0.6106 0.3797; 0.8842 0.6115 0.6311; 0.8668 0.6117 0.8775; 0.8186 0.8382 0.1802; 0.9336 0.8439 0.4310; 0.8187 0.8438 0.6824; 0.9382 0.8569 0.9340"}}, "notes_on_the_results": {"doubts": ["The cell that is listed as tetragonal is so only on average. It has distorted with the cell's own period, and only 39% of the Hf and Zr that could have eight bonds keep them. An undistorted tetragonal phase would lie higher.", "In LDA, the Pbcn phase relaxed to a structure nearer to the polar phase. It ended 0.14 Å rms from the pure polar phase, with 0 atoms over 0.7 Å from its sites, and 9% of the way to another variant of it."]}, "run_times": ["one phase's search with PET-MAD, and its r²SCAN+rVV10 relaxations in our DFT code, 20 runs (95 atoms): 409 to 4,926 s each on 8 vCPUs (AMD EPYC, Intel Xeon).", "tighter r²SCAN+rVV10 relaxations of the phases in our DFT code, 15 runs (95 atoms): 65 to 216 s each on 8 vCPUs (Intel Xeon).", "r²SCAN+rVV10 single points in our DFT code, with a search for lower electronic states and Bader charges (95 atoms): 5,691 s on 8 vCPUs (Intel Xeon).", "the phases, bands and saddle relaxed again in r²SCAN, in our DFT code, with steps from PET-MAD (95 atoms): 2,656 s on 8 vCPUs (Intel Xeon).", "tighter r²SCAN relaxations of the phases in our DFT code (95 atoms): 215 s on 8 vCPUs (AMD EPYC).", "r²SCAN single points in our DFT code, with a search for lower electronic states (95 atoms): 1,087 s on 8 vCPUs (AMD EPYC).", "the phases, bands and saddle relaxed again in PBEsol, in our DFT code, with steps from PET-MAD (95 atoms): 1,514 s on 8 vCPUs (AMD EPYC).", "tighter PBEsol relaxations of the phases in our DFT code (95 atoms): 874 s on 8 vCPUs (Intel Xeon).", "PBEsol single points in our DFT code, with a search for lower electronic states (95 atoms): 373 s on 8 vCPUs (AMD EPYC).", "the phases, bands and saddle relaxed again in LDA, in our DFT code, with steps from PET-MAD (95 atoms): 2,242 s on 8 vCPUs (AMD EPYC).", "tighter LDA relaxations of the phases in our DFT code (95 atoms): 197 s on 8 vCPUs (AMD EPYC).", "LDA single points in our DFT code, with a search for lower electronic states (95 atoms): 483 s on 8 vCPUs (AMD EPYC).", "HSE06 single points in our DFT code, with a search for lower electronic states (95 atoms): 8,139 s on 16 vCPUs (Intel Xeon).", "r²SCAN+rVV10 single points in our DFT code, with a search for lower electronic states, 3 runs (95 atoms): 323 to 725 s each on 8 vCPUs (AMD EPYC, Intel Xeon).", "HSE06 single points in our DFT code, with a search for lower electronic states (95 atoms): 119 s on one H100."]}